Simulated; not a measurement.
{"step": "the O vacancy + H₂ → 2 H on its cations", "site": "a vacancy of O", "place": "2.1 Å into the amorphous HfO₂ from interface 1, monolayer MoS₂ under amorphous HfO₂", "stack": "amorphous HfO₂ on monolayer MoS₂", "series": ["the reactions of one O vacancy (at O124, a vacancy of O) in a stack of amorphous HfO₂ on monolayer MoS₂, by the reagent", "the step the O vacancy + H₂ → 2 H on its cations, at the O vacancy of amorphous HfO₂ in a stack of amorphous HfO₂ on monolayer MoS₂, by its depth at interface 1, monolayer MoS₂ under amorphous HfO₂", "the O vacancy + H₂ → 2 H on its cations, at the vacancy that O124 leaves in a stack of amorphous HfO₂ on monolayer MoS₂, and in stacks of the same bonding, by the sheet's metal"], "model": "The clean cell has 198 atoms and is 12.7 × 11.0 Å in the plane. It repeats 6 Å of monolayer MoS₂ and 13 Å of amorphous HfO₂, with no vacuum. The periodic stack alternates unstrained monolayer MoS₂ with amorphous HfO₂, whose outermost O atoms are 11 Å apart, across van der Waals gaps. One S atom has a weak bond of 2.9 Å to an exposed Hf. The oxide's faces have 2.9 hydroxyl groups per nm². The oxide was melted and quenched alone, between flat walls, on the learned potential NEP89, and then annealed on the learned potential PET-MAD, while a restraint kept the film from polarising along the normal. This one was chosen from 8 that r²SCAN+rVV10 relaxed, by their energies, gaps, built-in fields and odd coordinations. r²SCAN+rVV10 aged it by keeping whichever of 252 local disturbances lowered it without ordering the glass further, and relaxed its atoms and its period. It is one model of many possible local structures.", "method": "Plane-wave PAW DFT in our DFT code, with waves that fade out about a cutoff of 510 eV and end at 561, the one k-point (¼, ¼, ¼) and 0.01 eV of Gaussian smearing. A model of springs sketched routes for this step, with its possible partners and the sides from which they meet. A learned potential followed those, and proposed 3 routes. The meta-GGA r²SCAN took a single point at each one's top, and relaxed the ends of each, with all atoms free in a fixed lattice. It ran a climbing-image nudged elastic band of five inner images on 2 of them, and the one with about the lowest top is given, with a preference for the named bonds and for low ends. The values in the screened hybrid HSE06, the double range-separated hybrid HISS and the GGA RPBE are single points on r²SCAN's structures. In this stack r²SCAN has rVV10 and HSE06 has D3(BJ), and the others have no dispersion. The periodic images of each stage's fitted dipole are removed by this study's own model of layered dielectrics. In the model that corrects for periodic images, the sheet has its bulk crystal's permittivities over one layer's spacing, and a further 0.6 Å of vacuum, with smoothed edges, parts it from the insulator on each side. That width was fitted to the far atoms' potentials in 58 charged states of such stacks with glasses, and in five with h-BN. Every functional's start, top and end were solved with a search for lower electronic states. This is one step at one site of one model, and another mechanism can be lower. The energies have no vibrations, tunnelling or temperature.", "known_errors": "Against 10 measured activation energies of H₂'s reaction with dangling bonds and of the H's loss, with zero-point terms, HSE06 was 0.35 eV off on average (16% of their size). That missed our marks, but beat predicting no change between like cases. The others' mean misses were: HISS 0.36 eV (17%), r²SCAN 0.39 eV (18%). At the Si and Ge of a channel, its barriers counted from H₂ in the gas were on average 0.33 eV too low (21%), and its energies to free an H atom 0.48 eV too high (18%). Some of the measured barriers count from H₂ dissolved in the oxide, which could move that first error by 0.1 eV (6%) either way. Those are all in Si, SiGe, SiC or SiO₂, and no other material's, passivant's or step's energy was checked. In 162 cases drawn at random, a wider search from another seed found a top over 0.1 eV lower in r²SCAN for 11, by up to 1.05 eV (65% of its barrier). In 124 cases, VASP's r²SCAN barrier on the same structures differed by 0.01 eV on average (0.9%).", "notes": ["The hybrids' values are single points on r²SCAN's path.", "In r²SCAN another route's start, with the reactants placed otherwise, lies 0.07 eV under this one's, so the barrier from there is that much higher.", "In HSE06 and HISS the start has an electron in the stack's own bands, or on atoms further from the site. Its energy then may depend on this thin cell, so no barrier or reaction energy uses it.", "In HSE06, HISS, r²SCAN and RPBE the top has an electron in the stack's own bands, or on atoms further from the site. Its energy then may depend on this thin cell, so no barrier or reaction energy uses it.", "In r²SCAN and RPBE the start has two electrons in the stack's own bands, or on atoms further from the site. Its energy then may depend on this thin cell, so no barrier or reaction energy uses it."], "conventions": "The reaction energy is the end's less the start's. Each is this route's own local minimum, with the reactants or the products side by side, and their lowest form can lie well under it. Atoms keep their numbers in the clean stack, but for added ones and the site's own H, which follow those, and z runs across the layers. Each near atom is given in one periodic image, so a bond may cross the cell's edge. An IAO charge is an atom's charge in our DFT code's intrinsic atomic orbitals.", "bonds_in_r²SCAN": {"broken": ["Hf50–O151", "Hf53–O180", "Hf73–O141", "H199–H200"], "formed": ["Hf52–O143", "Hf58–O159", "Hf69–H200", "Hf73–H199", "Hf73–H200"]}, "paths": {"r²SCAN": {"distance_along_it_angstrom": [0.0, 0.86, 1.58, 2.48, 3.63, 4.54, 5.58], "uncorrected_energy_eV": [0.0, 0.01, 0.07, 0.51, -0.62, -0.62, -0.75], "lengths_angstrom": {"Hf50–O151": [2.64, 2.67, 2.69, 2.72, 2.7, 2.72, 2.96], "Hf52–O143": [2.9, 2.89, 2.85, 2.83, 2.86, 2.85, 2.6], "Hf53–O180": [2.57, 2.59, 2.63, 2.9, 2.99, 3.06, 3.05], "Hf53–H199": [2.31, 2.36, 2.51, 2.12, 1.93, 2.03, 2.2], "Hf58–O159": [2.94, 2.93, 2.92, 2.93, 2.94, 2.92, 2.52], "Hf69–H200": [3.95, 3.64, 3.19, 2.86, 2.13, 2.12, 2.11], "Hf73–O141": [2.14, 2.13, 2.13, 2.22, 2.29, 2.46, 3.08], "Hf73–H199": [3.35, 3.12, 3.08, 3.03, 3.26, 2.54, 2.04], "Hf73–H200": [3.62, 3.45, 3.02, 2.45, 2.13, 2.09, 2.06], "H199–H200": [0.76, 0.76, 0.76, 0.99, 2.37, 2.18, 2.13]}}}, "hydrogen's_vibrations_in_r²SCAN": {"moving_atoms_with_all_others_held": ["H199", "H200"], "harmonic_modes_per_cm": {"start": [257, 409, 436, 745, 928, 4103], "top": [60, 529, 611, 961, 1220, 1295], "end": [682, 845, 923, 1066, 1182, 1303]}, "note": "The top's unstable mode needs atoms that are held here, so it isn't among these, and the top's zero-point term keeps a mode too many.", "zero_point_energy_to_add_eV": {"barrier": {"H": -0.137, "D": -0.097}, "reverse_barrier": {"H": -0.082, "D": -0.058}, "reaction_energy": {"H": -0.054, "D": -0.038}}}, "electrons_in_HSE06": {"gap of monolayer MoS₂, eV": 2.12, "start": {"iao_charges": {"H199": 0.02, "H200": 0.05, "Hf53": 1.53, "Hf73": 1.5, "Hf69": 1.54}, "hirshfeld_spins": {"Mo29": 0.36, "Mo48": 0.32, "Mo1": -0.22, "Mo45": -0.14}}, "top": {"iao_charges": {"H199": -0.06, "H200": -0.1, "Hf53": 1.43, "Hf73": 1.46, "Hf69": 1.5}, "hirshfeld_spins": {"Mo29": 0.44, "Mo48": 0.3, "Hf53": -0.22, "H199": -0.16}}, "end": {"iao_charges": {"H199": -0.34, "H200": -0.3, "Hf53": 1.5, "Hf73": 1.38, "Hf69": 1.49}, "localised orbitals over the valence edge of monolayer MoS₂": [{"eV": -0.43, "spin": "both", "filling": 1.0, "largest_shares": {"H199": 0.12, "H200": 0.09, "Mo35": 0.05, "Mo45": 0.05}}]}}, "ends_in_r²SCAN": {"start": [{"atom": "H199", "bonds_angstrom": {"H200": 0.76}}, {"atom": "H200", "bonds_angstrom": {"H199": 0.76, "Hf53": 2.267}, "bond_angles_degrees": [83.3]}, {"atom": "Hf53", "bonds_angstrom": {"O183": 1.971, "O110": 2.001, "O120": 2.081, "O157": 2.119, "O155": 2.259, "H200": 2.267, "O180": 2.565}}, {"atom": "Hf73", "bonds_angstrom": {"O178": 1.959, "O105": 1.96, "O170": 1.984, "O157": 2.062, "O141": 2.144}}, {"atom": "Hf69", "bonds_angstrom": {"O160": 1.934, "O190": 2.005, "O129": 2.006, "O178": 2.091, "O166": 2.122}}], "end": [{"atom": "H199", "bonds_angstrom": {"Hf73": 2.039, "Hf53": 2.202}, "bond_angles_degrees": [99.0]}, {"atom": "H200", "bonds_angstrom": {"Hf73": 2.058, "Hf69": 2.108, "Hf53": 2.397}, "bond_angles_degrees": [92.5, 104.9, 161.1]}, {"atom": "Hf53", "bonds_angstrom": {"O183": 1.987, "O110": 2.016, "O120": 2.085, "O157": 2.142, "H199": 2.202, "H200": 2.397, "O155": 2.412}}, {"atom": "Hf73", "bonds_angstrom": {"O178": 1.989, "O170": 2.035, "H199": 2.039, "O105": 2.042, "H200": 2.058, "O157": 2.08}}, {"atom": "Hf69", "bonds_angstrom": {"O160": 1.965, "O129": 1.987, "O190": 2.051, "H200": 2.108, "O178": 2.132, "O166": 2.256}}]}, "near_atoms_in_r²SCAN_angstrom": {"start": {"H200": [0.44, 0.72, -0.84], "H199": [1.08, 0.31, -0.85], "Hf53": [1.31, 1.58, 1.07], "Hf73": [0.47, -2.26, 1.21], "O157": [1.54, -0.51, 1.36], "O178": [-1.25, -2.18, 0.27], "O183": [-0.21, 2.51, 0.23], "Hf69": [-2.83, -0.88, 0.67], "O110": [0.33, 1.4, 2.81], "O160": [-3.01, 0.78, -0.31], "S7": [-0.84, 0.14, -3.08], "O105": [0.22, -1.77, 3.09], "S18": [2.33, 0.19, -3.01], "O129": [-2.41, -1.01, 2.63], "O95": [-2.64, 2.01, 1.97], "O155": [3.41, 1.72, 0.25], "O137": [3.56, -1.48, -0.33], "O170": [2.07, -3.36, 0.79], "S21": [0.77, 2.89, -3.09], "O120": [1.95, 3.37, 1.92], "H191": [3.49, 2.24, -0.57], "H194": [0.74, 4.3, -0.57], "O190": [-3.72, -2.6, 0.16], "Hf60": [3.57, -2.2, 1.67], "O141": [-0.23, -4.19, 1.82], "O180": [2.86, 1.39, 3.1], "O166": [-4.6, -0.17, 1.61], "Hf75": [-4.53, 1.65, 0.71], "Hf52": [-2.61, 2.8, 3.82], "O159": [-0.68, 3.02, 4.65], "O143": [-5.04, 3.0, 2.24], "Hf58": [-0.94, -5.22, 3.64], "Hf50": [-0.55, -4.46, 6.67], "O151": [-2.11, 4.7, 7.77]}, "top, those over 0.1 Å from the start": {"H200": [0.0, 0.0, 0.0], "H199": [0.63, 0.28, -0.72], "Hf53": [1.26, 1.49, 0.9], "Hf73": [0.48, -2.1, 1.16], "O157": [1.88, -0.56, 1.48], "O178": [-1.24, -2.28, 0.18], "O183": [-0.18, 2.64, 0.15], "Hf69": [-2.67, -0.8, 0.65], "O110": [0.43, 1.34, 2.74], "S7": [-0.95, 0.13, -3.0], "O105": [0.22, -1.63, 3.05], "S18": [2.17, 0.15, -2.98], "O155": [3.49, 1.66, 0.24], "O137": [3.65, -1.44, -0.34], "S21": [0.65, 2.87, -3.03], "O120": [1.98, 3.28, 1.83], "H194": [0.75, 4.24, -0.37], "O190": [-3.67, -2.5, 0.21], "O180": [3.01, 1.44, 3.21], "O143": [-4.95, 3.05, 2.22]}, "end, those over 0.1 Å from the start": {"H200": [-0.69, -0.07, 0.9], "H199": [0.89, -0.19, -0.52], "Hf53": [1.16, 1.46, 0.91], "Hf73": [0.56, -1.7, 0.8], "O157": [1.96, -0.4, 1.61], "O178": [-1.22, -2.38, 0.22], "O183": [-0.23, 2.59, 0.04], "Hf69": [-2.63, -0.84, 0.66], "O160": [-3.09, 0.72, -0.44], "S7": [-0.89, 0.21, -3.02], "O105": [0.2, -1.68, 2.82], "O95": [-2.58, 1.92, 1.86], "O155": [3.47, 1.61, 0.22], "O170": [1.96, -3.18, 0.8], "S21": [0.72, 2.97, -3.05], "O120": [1.96, 3.17, 1.81], "H191": [3.59, 2.2, -0.54], "H194": [0.78, 4.29, -0.36], "O190": [-3.66, -2.56, 0.25], "O141": [-0.32, -4.46, 1.86], "O180": [2.98, 1.46, 3.36], "Hf52": [-2.71, 2.77, 3.68], "O159": [-0.71, 3.21, 4.49], "O143": [-4.89, 3.0, 2.27], "Hf58": [-0.89, -5.42, 3.64], "Hf50": [-0.48, -4.38, 6.61], "O151": [-2.18, 4.5, 7.83]}}, "other_routes_in_r²SCAN": ["Its top lies 0.00 eV over the given one's."], "run_times": ["r²SCAN relaxation in our DFT code (198 atoms): 98 s on 16 vCPUs (AMD EPYC).", "r²SCAN single point with a search for lower states in our DFT code, 5 runs (197 to 199 atoms): 454 to 2,100 s each on 16 vCPUs (AMD EPYC, Intel Xeon).", "sketches of the reaction's routes from a model of springs: 4 s on 2 vCPUs (AMD EPYC).", "searches for saddles and their ends with a learned potential, and not DFT (199 atoms): 30 s on one shared H100.", "r²SCAN single point in our DFT code, 3 runs (199 atoms): 64 to 78 s each on 16 vCPUs (AMD EPYC, Intel Xeon).", "r²SCAN relaxation of a reaction's end in our DFT code, 7 runs (197 to 199 atoms): 255 to 481 s each on 16 vCPUs (AMD EPYC, AMD EPYC 9755, Intel Xeon).", "r²SCAN elastic band in our DFT code, 2 runs (199 atoms): 2,625 to 5,354 s each on 16 vCPUs (Intel Xeon).", "HSE06 single point with a search for lower states in our DFT code, 2 runs (198 to 199 atoms): 1,496 to 5,445 s each on 32 vCPUs (AMD EPYC).", "HSE06 single point with a search for lower states in our DFT code, 3 runs (197 to 199 atoms): 57 to 204 s each on one H100.", "HISS single point with a search for lower states in our DFT code, 4 runs (197 to 199 atoms): 81 to 314 s each on one H100.", "HISS single point with a search for lower states in our DFT code (198 atoms): 2,350 s on 32 vCPUs (Intel Xeon).", "RPBE single point with a search for lower states in our DFT code, 5 runs (197 to 199 atoms): 147 to 537 s each on 16 vCPUs (AMD EPYC, Intel Xeon).", "r²SCAN displacements of hydrogen in our DFT code, 3 runs (199 atoms): 505 to 876 s each on 16 vCPUs (AMD EPYC, Intel Xeon)."]}